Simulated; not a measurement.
{"series": "A molecule breaks one of a surface atom's bonds (the etchant: H₂O; the proton's relay: none; the surface: Ge(100)-(2×1), with one X on each dimer atom; the site: 1; the bond: to X; the atom's end groups: X; the atom's bonds to the solid: 3)", "what_changes": "the halogen X", "about": "These values are gathered from the members' own records, and the series may have further members that aren't given here. A pair of members is compared in the methods that have both. The methods disagree on it if two put it in opposite orders, each by more than any stated margin, and it's otherwise too close to tell if one is within that margin. Signs are counted likewise. A percentage is null where the mean size is within the margin. Agreement between methods doesn't show that they're right.", "quantities": [{"quantity": "the barrier from the lowest earlier minimum on the surface to the saddle, in eV", "methods_and_checks": ["Plane-wave PAW DFT on slabs in VASP 6.6.1, with no zero-point terms. A learned potential proposed the structures, r²SCAN+rVV10 converged them, and any other method is a single point on those. Where 17 saddles from the same search were set against experiments, mostly for small molecules on silicon and metals, r²SCAN+rVV10's energy from the gas was off by 0.38 eV on average (70% of their mean size), and too low in 16. Against seven measured activation energies of eliminations from silanes, halodisilanes and germanes in the gas, r²SCAN+rVV10 with zero-point terms was off by 0.18 eV on average (8%), and missed our mark on the changes between like reactions (0.28 eV off, or about 100% of their mean size). On those molecules ωB97M-V (7%) and CCSD(T) (5%) met our marks. The highest step of one atom's removal didn't predict the measured activation energies of eight whole etches of Si and SiO₂, and missed our mark. Three of those, all by halogens or their atoms, had a stage for which no path to a stable product was found, and the other five were off by 0.8 eV on average (about 80%). These checks, and any counts of repeated searches, are from calculations in our DFT code, another code. The quickest 26 of 28 steps that were searched afresh in both codes had the same sort of outcome, though in one a search found only a part of the path. Their r²SCAN+rVV10 barriers and other energies differed by a mean 0.018 eV (under 2%), and by at most 0.05 eV but for two reaction energies (0.13 and 0.28 eV), whose searches probably found different products. The other 2 weren't compared. RPBE has no dispersion term, so can put a state that dispersion binds, as it does a large adsorbed molecule, far too high. The methods' agreement is therefore also counted without it. A value “on a cluster” is a hybrid's on the slab, corrected to the named method on a cluster that is cut from it, and so isn't independent of that hybrid's."], "members": [{"member": "F", "r²SCAN+rVV10": 0.68, "CCSD(T) on a cluster": 0.88, "HSE06-D3(BJ)": 0.74, "rev-vdW-DF2": 0.53, "RPBE": 0.71, "ωB97M-V on a cluster": 0.78}, {"member": "Cl", "r²SCAN+rVV10": 0.87, "CCSD(T) on a cluster": 0.97, "HSE06-D3(BJ)": 0.89, "rev-vdW-DF2": 0.82, "RPBE": 0.98, "ωB97M-V on a cluster": 0.94}, {"member": "Br", "r²SCAN+rVV10": 1.15, "CCSD(T) on a cluster": 1.31, "HSE06-D3(BJ)": 1.23, "rev-vdW-DF2": 1.08, "RPBE": 1.08, "ωB97M-V on a cluster": 1.29}, {"member": "I", "r²SCAN+rVV10": 1.1, "CCSD(T) on a cluster": 1.36, "HSE06-D3(BJ)": 1.23, "rev-vdW-DF2": 1.01, "RPBE": 0.93, "ωB97M-V on a cluster": 1.27}], "agreement": {"margin": 0.03, "all methods but CCSD(T) on a cluster and RPBE and ωB97M-V on a cluster": {"on_each_member's_sign": {"agree": 4, "disagree": 0}, "on_each_pair's_order": {"agree": 5, "disagree": 0, "too_close_to_tell": 1}}, "all methods": {"on_each_member's_sign": {"agree": 4, "disagree": 0}, "on_each_pair's_order": {"agree": 4, "disagree": 2}}, "HSE06-D3(BJ) against r²SCAN+rVV10": {"on_each_member's_sign": {"agree": 4, "disagree": 0}, "on_each_pair's_order": {"agree": 5, "disagree": 0, "too_close_to_tell": 1}, "mean_difference": 0.0725, "mean_absolute_difference_as_percent_of_the_mean_size": 7.6, "mean_absolute_difference_in_changes_between_members_as_percent_of_their_mean_size": 21.3}, "rev-vdW-DF2 against r²SCAN+rVV10": {"on_each_member's_sign": {"agree": 4, "disagree": 0}, "on_each_pair's_order": {"agree": 6, "disagree": 0}, "mean_difference": -0.09, "mean_absolute_difference_as_percent_of_the_mean_size": 9.5, "mean_absolute_difference_in_changes_between_members_as_percent_of_their_mean_size": 19.5}, "CCSD(T) on a cluster against r²SCAN+rVV10": {"on_each_member's_sign": {"agree": 4, "disagree": 0}, "on_each_pair's_order": {"agree": 5, "disagree": 1}, "mean_difference": 0.18, "mean_absolute_difference_as_percent_of_the_mean_size": 18.9, "mean_absolute_difference_in_changes_between_members_as_percent_of_their_mean_size": 31.7}, "RPBE against r²SCAN+rVV10": {"on_each_member's_sign": {"agree": 4, "disagree": 0}, "on_each_pair's_order": {"agree": 5, "disagree": 1}, "mean_difference": -0.025, "mean_absolute_difference_as_percent_of_the_mean_size": 10.0, "mean_absolute_difference_in_changes_between_members_as_percent_of_their_mean_size": 57.3}, "ωB97M-V on a cluster against r²SCAN+rVV10": {"on_each_member's_sign": {"agree": 4, "disagree": 0}, "on_each_pair's_order": {"agree": 5, "disagree": 0, "too_close_to_tell": 1}, "mean_difference": 0.12, "mean_absolute_difference_as_percent_of_the_mean_size": 12.6, "mean_absolute_difference_in_changes_between_members_as_percent_of_their_mean_size": 20.7}}}, {"quantity": "the largest rise on the whole way from the reactants to the products, any desorption included, in eV", "methods_and_checks": ["Plane-wave PAW DFT on slabs in VASP 6.6.1, with no zero-point terms. A learned potential proposed the structures, r²SCAN+rVV10 converged them, and any other method is a single point on those. Where 17 saddles from the same search were set against experiments, mostly for small molecules on silicon and metals, r²SCAN+rVV10's energy from the gas was off by 0.38 eV on average (70% of their mean size), and too low in 16. Against seven measured activation energies of eliminations from silanes, halodisilanes and germanes in the gas, r²SCAN+rVV10 with zero-point terms was off by 0.18 eV on average (8%), and missed our mark on the changes between like reactions (0.28 eV off, or about 100% of their mean size). On those molecules ωB97M-V (7%) and CCSD(T) (5%) met our marks. The highest step of one atom's removal didn't predict the measured activation energies of eight whole etches of Si and SiO₂, and missed our mark. Three of those, all by halogens or their atoms, had a stage for which no path to a stable product was found, and the other five were off by 0.8 eV on average (about 80%). These checks, and any counts of repeated searches, are from calculations in our DFT code, another code. The quickest 26 of 28 steps that were searched afresh in both codes had the same sort of outcome, though in one a search found only a part of the path. Their r²SCAN+rVV10 barriers and other energies differed by a mean 0.018 eV (under 2%), and by at most 0.05 eV but for two reaction energies (0.13 and 0.28 eV), whose searches probably found different products. The other 2 weren't compared. RPBE has no dispersion term, so can put a state that dispersion binds, as it does a large adsorbed molecule, far too high. The methods' agreement is therefore also counted without it. A value “on a cluster” is a hybrid's on the slab, corrected to the named method on a cluster that is cut from it, and so isn't independent of that hybrid's."], "members": [{"member": "F", "r²SCAN+rVV10": 0.9, "CCSD(T) on a cluster": 0.88, "HSE06-D3(BJ)": 0.74, "rev-vdW-DF2": 0.77, "RPBE": 0.71, "ωB97M-V on a cluster": 0.82}, {"member": "Cl", "r²SCAN+rVV10": 1.14, "CCSD(T) on a cluster": 1.05, "HSE06-D3(BJ)": 1.15, "rev-vdW-DF2": 1.1, "RPBE": 1.04, "ωB97M-V on a cluster": 1.11}, {"member": "Br", "r²SCAN+rVV10": 1.21, "CCSD(T) on a cluster": 1.31, "HSE06-D3(BJ)": 1.3, "rev-vdW-DF2": 1.18, "RPBE": 1.25, "ωB97M-V on a cluster": 1.29}, {"member": "I", "r²SCAN+rVV10": 1.1, "CCSD(T) on a cluster": 1.36, "HSE06-D3(BJ)": 1.24, "rev-vdW-DF2": 1.03, "RPBE": 1.27, "ωB97M-V on a cluster": 1.27}], "agreement": {"margin": 0.03, "all methods but CCSD(T) on a cluster and RPBE and ωB97M-V on a cluster": {"on_each_member's_sign": {"agree": 4, "disagree": 0}, "on_each_pair's_order": {"agree": 5, "disagree": 1}}, "all methods": {"on_each_member's_sign": {"agree": 4, "disagree": 0}, "on_each_pair's_order": {"agree": 4, "disagree": 2}}, "HSE06-D3(BJ) against r²SCAN+rVV10": {"on_each_member's_sign": {"agree": 4, "disagree": 0}, "on_each_pair's_order": {"agree": 5, "disagree": 1}, "mean_difference": 0.02, "mean_absolute_difference_as_percent_of_the_mean_size": 9.2, "mean_absolute_difference_in_changes_between_members_as_percent_of_their_mean_size": 101.0}, "rev-vdW-DF2 against r²SCAN+rVV10": {"on_each_member's_sign": {"agree": 4, "disagree": 0}, "on_each_pair's_order": {"agree": 6, "disagree": 0}, "mean_difference": -0.0675, "mean_absolute_difference_as_percent_of_the_mean_size": 6.2, "mean_absolute_difference_in_changes_between_members_as_percent_of_their_mean_size": 34.0}, "CCSD(T) on a cluster against r²SCAN+rVV10": {"on_each_member's_sign": {"agree": 4, "disagree": 0}, "on_each_pair's_order": {"agree": 4, "disagree": 2}, "mean_difference": 0.0625, "mean_absolute_difference_as_percent_of_the_mean_size": 10.8, "mean_absolute_difference_in_changes_between_members_as_percent_of_their_mean_size": 120.6}, "RPBE against r²SCAN+rVV10": {"on_each_member's_sign": {"agree": 4, "disagree": 0}, "on_each_pair's_order": {"agree": 4, "disagree": 1, "too_close_to_tell": 1}, "mean_difference": -0.02, "mean_absolute_difference_as_percent_of_the_mean_size": 11.5, "mean_absolute_difference_in_changes_between_members_as_percent_of_their_mean_size": 125.8}, "ωB97M-V on a cluster against r²SCAN+rVV10": {"on_each_member's_sign": {"agree": 4, "disagree": 0}, "on_each_pair's_order": {"agree": 4, "disagree": 1, "too_close_to_tell": 1}, "mean_difference": 0.035, "mean_absolute_difference_as_percent_of_the_mean_size": 8.3, "mean_absolute_difference_in_changes_between_members_as_percent_of_their_mean_size": 88.7}}}, {"quantity": "the saddle's energy from the gas, in eV", "methods_and_checks": ["Plane-wave PAW DFT on slabs in VASP 6.6.1, with no zero-point terms. A learned potential proposed the structures, r²SCAN+rVV10 converged them, and any other method is a single point on those. Where 17 saddles from the same search were set against experiments, mostly for small molecules on silicon and metals, r²SCAN+rVV10's energy from the gas was off by 0.38 eV on average (70% of their mean size), and too low in 16. Against seven measured activation energies of eliminations from silanes, halodisilanes and germanes in the gas, r²SCAN+rVV10 with zero-point terms was off by 0.18 eV on average (8%), and missed our mark on the changes between like reactions (0.28 eV off, or about 100% of their mean size). On those molecules ωB97M-V (7%) and CCSD(T) (5%) met our marks. The highest step of one atom's removal didn't predict the measured activation energies of eight whole etches of Si and SiO₂, and missed our mark. Three of those, all by halogens or their atoms, had a stage for which no path to a stable product was found, and the other five were off by 0.8 eV on average (about 80%). These checks, and any counts of repeated searches, are from calculations in our DFT code, another code. The quickest 26 of 28 steps that were searched afresh in both codes had the same sort of outcome, though in one a search found only a part of the path. Their r²SCAN+rVV10 barriers and other energies differed by a mean 0.018 eV (under 2%), and by at most 0.05 eV but for two reaction energies (0.13 and 0.28 eV), whose searches probably found different products. The other 2 weren't compared. RPBE has no dispersion term, so can put a state that dispersion binds, as it does a large adsorbed molecule, far too high. The methods' agreement is therefore also counted without it. A value “on a cluster” is a hybrid's on the slab, corrected to the named method on a cluster that is cut from it, and so isn't independent of that hybrid's."], "members": [{"member": "F", "r²SCAN+rVV10": -0.08, "CCSD(T) on a cluster": 0.25, "HSE06-D3(BJ)": 0.11, "rev-vdW-DF2": -0.1, "RPBE": 0.53, "ωB97M-V on a cluster": 0.11}, {"member": "Cl", "r²SCAN+rVV10": 0.28, "CCSD(T) on a cluster": 0.48, "HSE06-D3(BJ)": 0.39, "rev-vdW-DF2": 0.28, "RPBE": 1.04, "ωB97M-V on a cluster": 0.41}, {"member": "Br", "r²SCAN+rVV10": 0.64, "CCSD(T) on a cluster": 0.89, "HSE06-D3(BJ)": 0.8, "rev-vdW-DF2": 0.62, "RPBE": 1.25, "ωB97M-V on a cluster": 0.83}, {"member": "I", "r²SCAN+rVV10": 0.78, "CCSD(T) on a cluster": 1.11, "HSE06-D3(BJ)": 0.93, "rev-vdW-DF2": 0.75, "RPBE": 1.27, "ωB97M-V on a cluster": 0.96}], "agreement": {"margin": 0.03, "all methods but CCSD(T) on a cluster and RPBE and ωB97M-V on a cluster": {"on_each_member's_sign": {"agree": 3, "disagree": 1}, "on_each_pair's_order": {"agree": 6, "disagree": 0}}, "all methods": {"on_each_member's_sign": {"agree": 3, "disagree": 1}, "on_each_pair's_order": {"agree": 5, "disagree": 0, "too_close_to_tell": 1}}, "HSE06-D3(BJ) against r²SCAN+rVV10": {"on_each_member's_sign": {"agree": 3, "disagree": 1}, "on_each_pair's_order": {"agree": 6, "disagree": 0}, "mean_difference": 0.153, "mean_absolute_difference_as_percent_of_the_mean_size": 34.3, "mean_absolute_difference_in_changes_between_members_as_percent_of_their_mean_size": 8.5}, "rev-vdW-DF2 against r²SCAN+rVV10": {"on_each_member's_sign": {"agree": 4, "disagree": 0}, "on_each_pair's_order": {"agree": 6, "disagree": 0}, "mean_difference": -0.0175, "mean_absolute_difference_as_percent_of_the_mean_size": 3.9, "mean_absolute_difference_in_changes_between_members_as_percent_of_their_mean_size": 3.1}, "CCSD(T) on a cluster against r²SCAN+rVV10": {"on_each_member's_sign": {"agree": 3, "disagree": 1}, "on_each_pair's_order": {"agree": 6, "disagree": 0}, "mean_difference": 0.278, "mean_absolute_difference_as_percent_of_the_mean_size": 62.4, "mean_absolute_difference_in_changes_between_members_as_percent_of_their_mean_size": 16.0}, "RPBE against r²SCAN+rVV10": {"on_each_member's_sign": {"agree": 3, "disagree": 1}, "on_each_pair's_order": {"agree": 5, "disagree": 0, "too_close_to_tell": 1}, "mean_difference": 0.617, "mean_absolute_difference_as_percent_of_the_mean_size": 138.8, "mean_absolute_difference_in_changes_between_members_as_percent_of_their_mean_size": 27.6}, "ωB97M-V on a cluster against r²SCAN+rVV10": {"on_each_member's_sign": {"agree": 3, "disagree": 1}, "on_each_pair's_order": {"agree": 6, "disagree": 0}, "mean_difference": 0.172, "mean_absolute_difference_as_percent_of_the_mean_size": 38.8, "mean_absolute_difference_in_changes_between_members_as_percent_of_their_mean_size": 6.5}}}, {"quantity": "the adsorption energy, in eV", "methods_and_checks": ["Plane-wave PAW DFT on slabs in VASP 6.6.1, with no zero-point terms. A learned potential proposed the structures, r²SCAN+rVV10 converged them, and any other method is a single point on those. Where 17 saddles from the same search were set against experiments, mostly for small molecules on silicon and metals, r²SCAN+rVV10's energy from the gas was off by 0.38 eV on average (70% of their mean size), and too low in 16. Against seven measured activation energies of eliminations from silanes, halodisilanes and germanes in the gas, r²SCAN+rVV10 with zero-point terms was off by 0.18 eV on average (8%), and missed our mark on the changes between like reactions (0.28 eV off, or about 100% of their mean size). On those molecules ωB97M-V (7%) and CCSD(T) (5%) met our marks. The highest step of one atom's removal didn't predict the measured activation energies of eight whole etches of Si and SiO₂, and missed our mark. Three of those, all by halogens or their atoms, had a stage for which no path to a stable product was found, and the other five were off by 0.8 eV on average (about 80%). These checks, and any counts of repeated searches, are from calculations in our DFT code, another code. The quickest 26 of 28 steps that were searched afresh in both codes had the same sort of outcome, though in one a search found only a part of the path. Their r²SCAN+rVV10 barriers and other energies differed by a mean 0.018 eV (under 2%), and by at most 0.05 eV but for two reaction energies (0.13 and 0.28 eV), whose searches probably found different products. The other 2 weren't compared. RPBE has no dispersion term, so can put a state that dispersion binds, as it does a large adsorbed molecule, far too high. The methods' agreement is therefore also counted without it. A value “on a cluster” is a hybrid's on the slab, corrected to the named method on a cluster that is cut from it, and so isn't independent of that hybrid's."], "members": [{"member": "F", "r²SCAN+rVV10": -0.76, "CCSD(T) on a cluster": -0.63, "HSE06-D3(BJ)": -0.63, "rev-vdW-DF2": -0.63, "RPBE": -0.17, "ωB97M-V on a cluster": -0.67}, {"member": "Cl", "r²SCAN+rVV10": -0.59, "CCSD(T) on a cluster": -0.49, "HSE06-D3(BJ)": -0.5, "rev-vdW-DF2": -0.54, "RPBE": 0.06, "ωB97M-V on a cluster": -0.53}, {"member": "Br", "r²SCAN+rVV10": -0.52, "CCSD(T) on a cluster": -0.42, "HSE06-D3(BJ)": -0.44, "rev-vdW-DF2": -0.46, "RPBE": 0.17, "ωB97M-V on a cluster": -0.46}, {"member": "I", "r²SCAN+rVV10": -0.32, "CCSD(T) on a cluster": -0.25, "HSE06-D3(BJ)": -0.3, "rev-vdW-DF2": -0.26, "RPBE": 0.34, "ωB97M-V on a cluster": -0.31}], "agreement": {"margin": 0.03, "all methods but CCSD(T) on a cluster and RPBE and ωB97M-V on a cluster": {"on_each_member's_sign": {"agree": 4, "disagree": 0}, "on_each_pair's_order": {"agree": 6, "disagree": 0}}, "all methods": {"on_each_member's_sign": {"agree": 1, "disagree": 3}, "on_each_pair's_order": {"agree": 6, "disagree": 0}}, "HSE06-D3(BJ) against r²SCAN+rVV10": {"on_each_member's_sign": {"agree": 4, "disagree": 0}, "on_each_pair's_order": {"agree": 6, "disagree": 0}, "mean_difference": 0.08, "mean_absolute_difference_as_percent_of_the_mean_size": 14.6, "mean_absolute_difference_in_changes_between_members_as_percent_of_their_mean_size": 24.5}, "rev-vdW-DF2 against r²SCAN+rVV10": {"on_each_member's_sign": {"agree": 4, "disagree": 0}, "on_each_pair's_order": {"agree": 6, "disagree": 0}, "mean_difference": 0.075, "mean_absolute_difference_as_percent_of_the_mean_size": 13.7, "mean_absolute_difference_in_changes_between_members_as_percent_of_their_mean_size": 17.3}, "CCSD(T) on a cluster against r²SCAN+rVV10": {"on_each_member's_sign": {"agree": 4, "disagree": 0}, "on_each_pair's_order": {"agree": 6, "disagree": 0}, "mean_difference": 0.1, "mean_absolute_difference_as_percent_of_the_mean_size": 18.3, "mean_absolute_difference_in_changes_between_members_as_percent_of_their_mean_size": 12.9}, "RPBE against r²SCAN+rVV10": {"on_each_member's_sign": {"agree": 1, "disagree": 3}, "on_each_pair's_order": {"agree": 6, "disagree": 0}, "mean_difference": 0.647, "mean_absolute_difference_as_percent_of_the_mean_size": 118.3, "mean_absolute_difference_in_changes_between_members_as_percent_of_their_mean_size": 22.3}, "ωB97M-V on a cluster against r²SCAN+rVV10": {"on_each_member's_sign": {"agree": 4, "disagree": 0}, "on_each_pair's_order": {"agree": 6, "disagree": 0}, "mean_difference": 0.055, "mean_absolute_difference_as_percent_of_the_mean_size": 10.0, "mean_absolute_difference_in_changes_between_members_as_percent_of_their_mean_size": 17.3}}}, {"quantity": "the reaction energy, in eV", "methods_and_checks": ["Plane-wave PAW DFT on slabs in VASP 6.6.1, with no zero-point terms. A learned potential proposed the structures, r²SCAN+rVV10 converged them, and any other method is a single point on those. Where 17 saddles from the same search were set against experiments, mostly for small molecules on silicon and metals, r²SCAN+rVV10's energy from the gas was off by 0.38 eV on average (70% of their mean size), and too low in 16. Against seven measured activation energies of eliminations from silanes, halodisilanes and germanes in the gas, r²SCAN+rVV10 with zero-point terms was off by 0.18 eV on average (8%), and missed our mark on the changes between like reactions (0.28 eV off, or about 100% of their mean size). On those molecules ωB97M-V (7%) and CCSD(T) (5%) met our marks. The highest step of one atom's removal didn't predict the measured activation energies of eight whole etches of Si and SiO₂, and missed our mark. Three of those, all by halogens or their atoms, had a stage for which no path to a stable product was found, and the other five were off by 0.8 eV on average (about 80%). These checks, and any counts of repeated searches, are from calculations in our DFT code, another code. The quickest 26 of 28 steps that were searched afresh in both codes had the same sort of outcome, though in one a search found only a part of the path. Their r²SCAN+rVV10 barriers and other energies differed by a mean 0.018 eV (under 2%), and by at most 0.05 eV but for two reaction energies (0.13 and 0.28 eV), whose searches probably found different products. The other 2 weren't compared. RPBE has no dispersion term, so can put a state that dispersion binds, as it does a large adsorbed molecule, far too high. The methods' agreement is therefore also counted without it. A value “on a cluster” is a hybrid's on the slab, corrected to the named method on a cluster that is cut from it, and so isn't independent of that hybrid's."], "members": [{"member": "F", "r²SCAN+rVV10": 0.15, "CCSD(T) on a cluster": 0.09, "HSE06-D3(BJ)": 0.11, "rev-vdW-DF2": 0.13, "RPBE": 0.2, "ωB97M-V on a cluster": 0.15}, {"member": "Cl", "r²SCAN+rVV10": 0.55, "CCSD(T) on a cluster": 0.56, "HSE06-D3(BJ)": 0.65, "rev-vdW-DF2": 0.57, "RPBE": 0.48, "ωB97M-V on a cluster": 0.58}, {"member": "Br", "r²SCAN+rVV10": 0.7, "CCSD(T) on a cluster": 0.76, "HSE06-D3(BJ)": 0.86, "rev-vdW-DF2": 0.72, "RPBE": 0.54, "ωB97M-V on a cluster": 0.78}, {"member": "I", "r²SCAN+rVV10": 0.67, "CCSD(T) on a cluster": 0.84, "HSE06-D3(BJ)": 0.94, "rev-vdW-DF2": 0.77, "RPBE": 0.33, "ωB97M-V on a cluster": 0.83}], "agreement": {"margin": 0.03, "all methods but CCSD(T) on a cluster and RPBE and ωB97M-V on a cluster": {"on_each_member's_sign": {"agree": 4, "disagree": 0}, "on_each_pair's_order": {"agree": 5, "disagree": 0, "too_close_to_tell": 1}}, "all methods": {"on_each_member's_sign": {"agree": 4, "disagree": 0}, "on_each_pair's_order": {"agree": 4, "disagree": 2}}, "HSE06-D3(BJ) against r²SCAN+rVV10": {"on_each_member's_sign": {"agree": 4, "disagree": 0}, "on_each_pair's_order": {"agree": 5, "disagree": 0, "too_close_to_tell": 1}, "mean_difference": 0.122, "mean_absolute_difference_as_percent_of_the_mean_size": 27.5, "mean_absolute_difference_in_changes_between_members_as_percent_of_their_mean_size": 55.9}, "rev-vdW-DF2 against r²SCAN+rVV10": {"on_each_member's_sign": {"agree": 4, "disagree": 0}, "on_each_pair's_order": {"agree": 5, "disagree": 0, "too_close_to_tell": 1}, "mean_difference": 0.03, "mean_absolute_difference_as_percent_of_the_mean_size": 7.7, "mean_absolute_difference_in_changes_between_members_as_percent_of_their_mean_size": 20.3}, "CCSD(T) on a cluster against r²SCAN+rVV10": {"on_each_member's_sign": {"agree": 4, "disagree": 0}, "on_each_pair's_order": {"agree": 5, "disagree": 0, "too_close_to_tell": 1}, "mean_difference": 0.045, "mean_absolute_difference_as_percent_of_the_mean_size": 14.5, "mean_absolute_difference_in_changes_between_members_as_percent_of_their_mean_size": 41.8}, "RPBE against r²SCAN+rVV10": {"on_each_member's_sign": {"agree": 4, "disagree": 0}, "on_each_pair's_order": {"agree": 4, "disagree": 1, "too_close_to_tell": 1}, "mean_difference": -0.13, "mean_absolute_difference_as_percent_of_the_mean_size": 30.0, "mean_absolute_difference_in_changes_between_members_as_percent_of_their_mean_size": 71.2}, "ωB97M-V on a cluster against r²SCAN+rVV10": {"on_each_member's_sign": {"agree": 4, "disagree": 0}, "on_each_pair's_order": {"agree": 5, "disagree": 0, "too_close_to_tell": 1}, "mean_difference": 0.0675, "mean_absolute_difference_as_percent_of_the_mean_size": 13.0, "mean_absolute_difference_in_changes_between_members_as_percent_of_their_mean_size": 29.9}}}]}